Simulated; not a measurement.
{"formula": "K3Na3CoF8", "space_group": "R-3m", "property": "magnetic ground state among collinear orders", "method": {"name": "r²SCAN+U (U = 2.3 eV on Co)", "program": "dft", "known_error": "On oxides and halides with a U in our tests, it told rightly whether a magnet has a net moment or is an antiferromagnet in 158 of 184, missed measured ordered moments by 0.3 μB on average, and gave an order to 10 of 11 that really have none. Its competing phases and elements may have used any of our builds. Put on one zero, their energies agreed within 0.13 meV per atom in nine of ten, but about one magnetic run in fifty ended in another state."}, "notes": ["The moments are spins alone, and a site's is that within a sphere whose radius is about 0.4 of its atom's shortest bond.", "In our tests on five chlorides and bromides, the gap in r²SCAN with a U was up to 1.5 eV too narrow. We have tested no fluoride, whose gap may be several eV too narrow."], "caution": "Some of these results are doubtful; see the notes after them.", "values": {"magnetic_order": "ferromagnetic", "kind_of_order_is_decided_in_this_method": false, "net_moment_μB_per_formula_unit": 3.0, "magnetisation_T": 0.15, "site_moments_μB": {"Co": 2.65}, "list_of_orders": [{"order": "spins opposed in 2/3 of the Co–Co pairs at 6.74 Å and 2/3 at 7.11 Å", "energy_meV_per_magnetic_atom": -0.1}, {"order": "spins opposed in 2/3 of the Co–Co pairs at 6.74 Å and 1/3 at 7.11 Å", "energy_meV_per_magnetic_atom": -0.1}, {"order": "spins opposed in none of the Co–Co pairs at 6.74 Å and all at 7.11 Å", "energy_meV_per_magnetic_atom": 0.0}, {"order": "parallel spins", "energy_meV_per_magnetic_atom": 0}]}, "structure": {"cell": {"a": 6.736, "c": 17.851}, "sites": [["K", "9d", 0.5, 0, 0.5], ["Na", "9e", 0.5, 0, 0], ["Co", "3a", 0, 0, 0], ["F", "6c", 0, 0, 0.2625], ["F", "18h", 0.1483, 0.8517, 0.0636]], "relaxed_in": "r²SCAN+U (U = 2.3 eV on Co)", "starting_structure": "a calculated one from the Alexandria database"}, "ground_state": {"method": "r²SCAN+U", "program": "dft", "energy_above_hull_meV_per_atom": 47}, "notes_on_the_results": {"notes": ["By their coarse meshes of k-points, the list's energies can be several meV off.", "The lowest orders that were compared lie within 1 meV per magnetic atom of each other, so in this method the crystal would order only below about 10 K, if at all, unless other pairs of spins couple more strongly.", "The magnetic order is undecided, since the lowest states are too close to rank with confidence. One of them has opposed spins and no net moment, and the values are for another.", "No state is clearly lower than this one, of those found from five collinear starts. The list's distances and energies, per Co, are from rougher runs with fewer k-points, on the structure relaxed from parallel spins. With the full k-points, and relaxed only where that promised a gain, the best other state lies 0.1 meV per Co lower. That is so slight that parallel spins are shown by convention. The list leaves out the state without moments, which lies at +2876.", "The electrons with a U may settle in several states, and this is the lowest that a search found in this cell. A run that starts from free atoms' orbitals, with high parallel spins, ends instead in a metal. That lies 66 meV per atom above the lowest state that a search of the orbitals finds, with both on a starting guess that a learned potential had relaxed and DFT hadn't."]}}